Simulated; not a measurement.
{"formula": "CuV5O12", "space_group": "C2", "property": "infrared spectrum", "method": {"name": "PBEsol+U (U = 2.4 eV on V), from the harmonic vibrations at Γ and the Born charges", "program": "dft", "known_error": "In our tests of r²SCAN on 200 measured infrared and Raman lines of 41 crystals, half of the frequencies were within 1.6% and nine in ten within 7%, soft ones worst, but no intensity was compared with a measurement; none of those tests was on a magnet or was in PBEsol+U."}, "notes": ["By symmetry, the optical modes are 25A + 26B, seen in both Raman and infrared spectra.", "Only a few kinds of bond are examined in naming a mode's motion, so it may also stretch others.", "The magnetic order has less symmetry than the atoms, and the modes are averaged over its domains, so any splitting that it causes is left out.", "The lines are at their harmonic, transverse frequencies. Stability away from Γ wasn't calculated. Intensities are areas, averaged over directions and for a mole of the formula as it's written. A relative one has the largest as 100. Brackets give the direction of the field that is absorbed. Only the main shares of the kinetic energy are given.", "The remaining notes are on the crystal's structure and ground state.", "r²SCAN binds monovalent Cu in oxides too weakly against divalent Cu and the metal, by about 0.1 eV for each Cu atom in our test against measurement. So it makes Cu₂O unstable against CuO and Cu, though the real one is stable.", "In our tests on oxides, the gap in r²SCAN with a U missed measured ones by 0.5 eV on average, and was about as often too wide as too narrow.", "r²SCAN+U can choose the wrong magnetic order, or give one to a crystal that really has none."], "structure": {"cell": {"a": 9.858, "b": 8.831, "c": 5.806, "beta": 109.63}, "sites": [["Cu", "2a", 0, 0.9966, 0], ["V", "2b", 0, 0.8258, 0.5], ["V", "4c", 0.1978, 0.4965, 0.4838], ["V", "4c", 0.2063, 0.3143, 0.9979], ["O", "4c", 0.1119, 0.8308, 0.8728], ["O", "4c", 0.121, 0.9877, 0.4283], ["O", "4c", 0.1305, 0.4122, 0.1954], ["O", "4c", 0.1357, 0.6752, 0.4658], ["O", "4c", 0.1457, 0.3914, 0.6949], ["O", "4c", 0.1551, 0.1371, 0.987]], "relaxed_in": "r²SCAN+U (U = 1 eV on V)", "starting_structure": "a calculated one from the Materials Project"}, "values": {"infrared_active_lines": 51, "strongest_line_cm-1": null}, "ground_state": {"method": "r²SCAN+U", "program": "dft", "energy_above_hull_meV_per_atom": 23, "magnetic_order": "ferromagnetic"}, "notes_on_the_results": {"notes": ["In r²SCAN+U the gap is under 0.3 eV, so the crystal was relaxed again in PBEsol+U, with a U of 2.4 eV on V. These results are for that crystal, and the structure that is given is the one from which it began. The new cell is 0.2% smaller, and its gap on the k-mesh is 0.28 eV. In PBEsol+U the gap is only 0.28 eV, under the 0.3 eV that we ask of an infrared spectrum. So the spectrum's numbers are only as calculated, and none but the number of lines counts as a value.", "The Born charges, as means over directions and each element's atoms, are 0.75 for Cu, 4.48 for V and −1.93 for O. A line's dipole needn't follow from the mean Born charges, since their principal values run from 0.46 to 1.06 for Cu, from 2.58 to 6.15 for V and from −5.67 to −0.43 for O.", "The remaining notes are on the crystal's structure and ground state.", "The crystal's relaxation began in space group C2 with 36 atoms in the primitive cell, and ended within 0.03 Å of a smaller cell in that group."]}, "run_times": {"this_property": ["PBEsol+U single point, 4 runs (spin-polarised): from 42 s (18 atoms, 175 k-points) to 3.8 min (36 atoms, 128 k-points) on 16 vCPUs (Intel Xeon), summing to 6.1 min.", "PBEsol+U search for the lowest filling of the orbitals (36 atoms, 9 k-points, spin-polarised, light settings): 19 min on 4 vCPUs (Intel Xeon).", "PBEsol+U relaxation, 2 runs (36 atoms, spin-polarised): 2.6 min (90 k-points, 2 steps) and 4.2 min (48 k-points, 8 steps) on 16 vCPUs (Intel Xeon).", "PBEsol+U single point with band energies, 2 runs (18 atoms, 175 k-points, spin-polarised): 73 s (bands at 53 k-points) and 2.2 min (bands at 298 k-points) on 16 vCPUs (Intel Xeon).", "PBEsol+U DFPT Γ-point phonons, permittivity and Born charges with their ground state (18 atoms, 175 k-points, 288-point k-mesh for the field's response in a reduced basis, spin-polarised): 7.3 h on 16 vCPUs (Intel Xeon).", "Together these used 122 vCPU-hours."]}}